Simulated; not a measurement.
{"step": "CH2CH* + O* → CH2C* + OH*", "face": "Ru(10-11)", "about": "Part of a network of reactions for the thermal atomic layer deposition of Ru on itself. The slab was cut from the crystal at rev-vdW-DF2's lattice (a = 2.711, c = 4.276 Å), and is 6.5 Å thick, with its lowest 50% of atoms held. In rev-vdW-DF2 its surface energy is 10% above that of the lowest face that was tried, (0001). In rev-vdW-DF2's tests of this slab with Cl, CO and an adatom, a finer k-mesh than the energies' moved an energy of adsorption by up to 0.02 eV (1.0%), a wider cell (where the site was the same) by 0.008 eV (0.4%), and more held layers by 0.09 eV (4.8%), where the percentages are of those energies' mean size.", "method": "Plane-wave PAW DFT in our DFT code. rev-vdW-DF2 made the structures and vibrations, from starts that learned potentials proposed, and r²SCAN+rVV10, optB88-vdW and RPBE are single points on those structures. optB88-vdW is close kin to rev-vdW-DF2, so their agreement shows little, and RPBE has no dispersion, so it binds large fragments too weakly. A star marks what is adsorbed. Each fragment is alone in its cell on a clean face, where a film that grows is crowded and rough. Energies are electronic, with no zero-point energy unless they say so. The slab is Ru56, with its lowest 28 atoms held, in a cell of 0.93 nm² by 22.5 Å, with a dipole correction. Its k-mesh is 2×2 shifted for structures and 3×3 for energies, which are extrapolated from a Gaussian smearing of 0.2 eV. Each energy had a search for lower electronic states. rev-vdW-DF2's also tested for a magnet, and the other methods have spin only where it found one. Wavenumbers are with the slab held still, so by the reduced mass the stretch of a bond to one of its atoms is too low, by up to about half where that atom is much the lighter. Reactants and products are each at their lowest found, and apart, from runs that aren't among those timed here. Atoms count as bonded within 1.22 times the sum of their covalent radii plus 0.1 Å, and hollows of different stacking aren't told apart.", "search": "The learned potential PET-MAD began 18 scans and 40 guesses with the bonds half made, and refined the lowest, which it also tried at 24 other places. Another learned potential climbed from 32 copies of the lowest tops. DFT tried 2 of the lowest paths, and a lower one may exist. Moves between sites and conformers are taken to be faster than the step. One calculator jumped between all these structures, which is the likely cause of any warning on its trajectory's energy.", "known_errors": ["Against 15 barriers of small molecules on Ru, Rh, Ir and NiAl, derived from measurements (three are those of functionals that match molecular beams, one of them RPBE), the mean absolute error was 0.41 eV (46% of the mean size) in rev-vdW-DF2, 0.50 (55%) in r²SCAN+rVV10, 0.35 (39%) in optB88-vdW and 0.16 (18%) in RPBE. On average rev-vdW-DF2 put the 7 from the gas 0.56 eV (77%) too low, the 5 splittings on the surface 0.29 eV (31%) too low and the 3 recombinations 0.28 eV (22%) too high. In rev-vdW-DF2, 29 differences between them of over 0.2 eV (0.87 on average) were 58% off, and 86% had the right sign. So rev-vdW-DF2 missed our pass mark (0.2 eV and 25%, with differences under 50% off and 85% right in sign). RPBE met it. Trends between faces are barely tested. No measured case had a halogen, a precursor or a large ligand, or was on Mo or a silicide.", "A random 162 steps were searched again on PET-MAD alone, about three times as hard and from another seed. In rev-vdW-DF2 its top was over 0.1 eV lower (about 14% of a typical barrier) in 24, and that much higher in 11. Only 10 of the lower ones were converged saddles that lead to the products, and those were at most 0.5 eV lower.", "As a test of the program alone, VASP made r²SCAN+rVV10 single points on the same structures for 1099 steps of smaller fragments without spin. Its barriers differed from our DFT code's by a mean 0.004 eV (0.6% of their mean size), and by at most 0.03."], "outcome": "The top is a saddle that was converged on DFT's forces, with a negative curvature along its mode. DFT relaxations from its two sides gave the structures before and after it. Those could stop at 0.05 eV/Å, so either may be a shelf and no true minimum.", "top_above_the_reactants_eV": {"rev-vdW-DF2": 1.12, "r²SCAN+rVV10": 1.21, "optB88-vdW": 1.13, "RPBE": 1.16, "range": "0.09 eV, 8% of their mean size (0.09 eV without RPBE)"}, "reaction_energy_eV": {"rev-vdW-DF2": -0.04, "r²SCAN+rVV10": -0.11, "optB88-vdW": -0.01, "RPBE": 0.06, "range": "0.17 eV, of values near zero (0.10 eV without RPBE)", "signs": "differ, but only by RPBE's"}, "rates": {"about": "By transition-state theory, at kT/h over the highest in free energy of the top and the two sides, with no tunnelling, diffusion or count of equivalent paths. Where two fragments meet, a constant is per site, and is to be multiplied by both coverages. The adsorbate's atoms vibrate harmonically on a rigid slab, with imaginary modes and those under 50 cm⁻¹ raised to that, which understates the entropy of what is loosely bound.", "°C": [200, 300, 400], "forward": {"rev-vdW-DF2_zero_point_change_to_the_top_eV": -0.16, "rev-vdW-DF2_prefactor_over_the_top_at_300_°C_per_s": "1.9e+13", "log10_rate_constant_per_s": {"rev-vdW-DF2": [3.0, 4.9, 6.2], "r²SCAN+rVV10": [2.0, 4.1, 5.5], "optB88-vdW": [2.9, 4.8, 6.2], "RPBE": [2.6, 4.5, 5.9], "range": [1.0, 0.8, 0.7], "range_without_RPBE": [1.0, 0.8, 0.7]}}, "backward": {"rev-vdW-DF2_zero_point_change_to_the_top_eV": -0.17, "rev-vdW-DF2_prefactor_over_the_top_at_300_°C_per_s": "8.2e+12", "log10_rate_constant_per_s": {"rev-vdW-DF2": [2.3, 4.2, 5.5], "r²SCAN+rVV10": [0.6, 2.8, 4.3], "optB88-vdW": [2.6, 4.4, 5.7], "RPBE": [3.0, 4.7, 6.0], "range": [2.4, 1.9, 1.7], "range_without_RPBE": [2.0, 1.6, 1.4]}}}, "in_rev-vdW-DF2": {"apart": {"CH2CH*": "C to 3 Ru; H to 1 Ru; C to 1 Ru", "O*": "O to 3 Ru", "CH2C*": "C to 4 Ru; C to 1 Ru", "OH*": "O to 3 Ru"}, "along_the_path": {"before": {"eV_against_the_top_on_the_structures_mesh": -0.96, "parting_C1–H2_Å": 1.19, "forming_H2–O6_Å": 3.55, "bonded": "C to 3 Ru; H to 1 Ru; C to 1 Ru; O to 3 Ru"}, "top": {"eV_against_the_top_on_the_structures_mesh": 0.0, "parting_C1–H2_Å": 1.29, "forming_H2–O6_Å": 1.44, "bonded": "C to 3 Ru; C to 1 Ru; O to 2 Ru"}, "after": {"eV_against_the_top_on_the_structures_mesh": -0.83, "parting_C1–H2_Å": 2.23, "forming_H2–O6_Å": 0.98, "bonded": "C to 3 Ru; C to 1 Ru; O to 2 Ru"}}, "at_the_top": {"bonds_to_the_slab_Å": {"C1–Ru(s)": [2.09, 2.1, 2.14], "C3–Ru(s)": [2.21], "O6–Ru(s)": [1.97, 1.97]}, "own_bonds_Å": {"C1–H2": 1.29, "C1–C3": 1.43, "C3–H4": 1.1, "C3–H5": 1.1}, "bader_charge_e": -1.13, "bader_charges_e": {"C1": -0.58, "H2": 0.36, "C3": -0.12, "H4": 0.05, "H5": 0.05, "O6": -0.87}, "work_function_eV": {"clean": 5.2, "with_it": 5.05}, "d_band_centre_of_the_bonded_atoms_when_clean_eV": -1.38, "largest_move_of_a_slab_atom_Å": 0.11, "wavenumbers_cm-1": "1059i 95 212 224 325 357 426 481 487 612 625 841 956 1044 1210 1399 2984 3056", "structure_Å": "C1 0.00 0.00 1.22; H2 -1.28 0.03 1.42; C3 1.07 0.00 2.16; H4 1.32 -0.93 2.69; H5 1.32 0.92 2.71; O6 -2.72 0.01 1.39; Ru(s) -0.46 -1.37 -0.28; Ru(s) -0.46 1.38 -0.29; Ru(s) 1.81 0.00 0.08; Ru(s) -3.11 1.43 0.09; Ru(s) -3.11 -1.41 0.09"}}, "run_times": ["a search for a fragment's poses with the learned potential PET-MAD (61 atoms): 142 s on 16 vCPUs (Intel Xeon).", "a search for a step's saddles with the learned potential PET-MAD (62 atoms): 1,150 s on 16 vCPUs (Intel Xeon).", "rev-vdW-DF2 search for a saddle and its ends in our DFT code, with the learned potential PET-MAD choosing the steps (62 atoms): 441 s on 16 vCPUs (AMD EPYC).", "rev-vdW-DF2 relaxation of a slab in our DFT code (56 atoms): 27 s on 16 vCPUs (AMD EPYC).", "rev-vdW-DF2 single point on a slab in our DFT code, with a search for lower electronic states, 3 runs (56 to 62 atoms): 19 to 218 s each on 16 vCPUs (AMD EPYC).", "r²SCAN+rVV10 single point on a slab in our DFT code, with a search for lower electronic states, 2 runs (56 to 62 atoms): 134 to 176 s each on 16 vCPUs (AMD EPYC, Intel Xeon).", "optB88-vdW single point on a slab in our DFT code, with a search for lower electronic states, 2 runs (56 to 62 atoms): 45 to 50 s each on 16 vCPUs (AMD EPYC).", "RPBE single point on a slab in our DFT code, with a search for lower electronic states, 2 runs (56 to 62 atoms): 59 to 65 s each on 16 vCPUs (AMD EPYC, Intel Xeon).", "searches for saddles and their ends with a learned potential, and not DFT (62 atoms): 10 s on one shared H100.", "rev-vdW-DF2 force constants of an adsorbate by finite differences in our DFT code (62 atoms): 490 s on 16 vCPUs (Intel Xeon)."]}